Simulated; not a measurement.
{"step": "Hf(NH2)I3* → Hf(HI)(NH)I2*", "face": "HfN(100)", "about": "Part of a network of reactions for the thermal atomic layer deposition of HfN on itself. The slab was cut from the crystal at rev-vdW-DF2's lattice (a = 4.529 Å), and is 6.9 Å thick, with its lowest 50% of atoms held and Hf and N outermost. In rev-vdW-DF2 it had the lowest surface energy of 6 endings with the film's own formula, of 6 low-index faces that aren't polar, each in its smallest cell. In rev-vdW-DF2's tests of this slab with Cl, CO and an adatom, a finer k-mesh than the energies' moved an energy of adsorption by up to 0.02 eV (1.1%), a wider cell (where the site was the same) by 0.01 eV (0.6%), and more held layers by 0.07 eV (3.0%), where the percentages are of those energies' mean size. Its low work function can bring the program's warning of density in the vacuum, but 7.5 Å more vacuum moved the energies of NH₃, NH₂ and Br by at most 0.001 eV (0.1% of their binding). Vibrations are taken on a rigid slab, so by the reduced mass the stretch of a bond to one of its N, other than H's, can be a quarter or more too low.", "method": "Plane-wave PAW DFT in our DFT code. rev-vdW-DF2 made the structures and vibrations, from starts that learned potentials proposed, and r²SCAN+rVV10, optB88-vdW and RPBE are single points on those structures. optB88-vdW is close kin to rev-vdW-DF2, so their agreement shows little, and RPBE has no dispersion, so it binds large fragments too weakly. A star marks what is adsorbed. Each fragment is alone in its cell on a clean face, where a film that grows is crowded and rough. Energies are electronic, with no zero-point energy unless they say so. The slab is Hf40N40, with its lowest 40 atoms held, in a cell of 1.03 nm² by 25 Å, with a dipole correction. Its k-mesh is 2×2 shifted for structures and 3×3 for energies, which are extrapolated from a Gaussian smearing of 0.2 eV. Each energy had a search for lower electronic states. rev-vdW-DF2's also tested for a magnet, and the other methods have spin only where it found one. Wavenumbers are with the slab held still, so by the reduced mass the stretch of a bond to one of its atoms is too low, by up to about half where that atom is much the lighter. Reactants and products are each at their lowest found, and apart, from runs that aren't among those timed here. Atoms count as bonded within 1.22 times the sum of their covalent radii plus 0.1 Å, and hollows of different stacking aren't told apart.", "search": "The learned potential PET-MAD began 18 scans and 40 guesses with the bonds half made, and refined the lowest, which it also tried at 24 other places. Another learned potential climbed from 32 copies of the lowest tops. DFT tried 3 of the lowest paths, and a lower one may exist. Moves between sites and conformers are taken to be faster than the step. One calculator jumped between all these structures, which is the likely cause of any warning on its trajectory's energy.", "known_errors": ["Against 15 barriers of small molecules on Ru, Rh, Ir and NiAl, derived from measurements (three are those of functionals that match molecular beams, one of them RPBE), the mean absolute error was 0.41 eV (46% of the mean size) in rev-vdW-DF2, 0.50 (55%) in r²SCAN+rVV10, 0.35 (39%) in optB88-vdW and 0.16 (18%) in RPBE. On average rev-vdW-DF2 put the 7 from the gas 0.56 eV (77%) too low, the 5 splittings on the surface 0.29 eV (31%) too low and the 3 recombinations 0.28 eV (22%) too high. In rev-vdW-DF2, 29 differences between them of over 0.2 eV (0.87 on average) were 58% off, and 86% had the right sign. So rev-vdW-DF2 missed our pass mark (0.2 eV and 25%, with differences under 50% off and 85% right in sign). RPBE met it. Trends between faces are barely tested. No measured case had a halogen, a precursor or a large ligand, or was on Mo or a silicide.", "In all 26 whole reactions that were checked against tabulated enthalpies (of metal halides, carbonyls and RuO₄), all four methods put the way from the gaseous precursor to the film too far uphill, by a mean 1.6 to 1.9 eV a molecule (47% to 57% of the mean size). Their spread doesn't show this error, and how it's shared among the steps is unknown.", "A random 162 steps were searched again on PET-MAD alone, about three times as hard and from another seed. In rev-vdW-DF2 its top was over 0.1 eV lower (about 14% of a typical barrier) in 24, and that much higher in 11. Only 10 of the lower ones were converged saddles that lead to the products, and those were at most 0.5 eV lower.", "As a test of the program alone, VASP made r²SCAN+rVV10 single points on the same structures for 1099 steps of smaller fragments without spin. Its barriers differed from our DFT code's by a mean 0.004 eV (0.6% of their mean size), and by at most 0.03."], "outcome": "The top is a saddle that was converged on DFT's forces, with a negative curvature along its mode. DFT relaxations from its two sides gave the structures before and after it. Those could stop at 0.05 eV/Å, so either may be a shelf and no true minimum.", "top_above_the_reactants_eV": {"rev-vdW-DF2": 2.85, "r²SCAN+rVV10": 2.94, "optB88-vdW": 2.82, "RPBE": 2.51, "range": "0.43 eV, 15% of their mean size (0.12 eV without RPBE)"}, "reaction_energy_eV": {"rev-vdW-DF2": 2.38, "r²SCAN+rVV10": 2.5, "optB88-vdW": 2.33, "RPBE": 2.17, "range": "0.33 eV, 14% of their mean size (0.17 eV without RPBE)", "signs": "agree"}, "rates": {"about": "By transition-state theory, at kT/h over the highest in free energy of the top and the two sides, with no tunnelling, diffusion or count of equivalent paths. Where two fragments meet, a constant is per site, and is to be multiplied by both coverages. The adsorbate's atoms vibrate harmonically on a rigid slab, with imaginary modes and those under 50 cm⁻¹ raised to that, which understates the entropy of what is loosely bound.", "°C": [200, 300, 400], "forward": {"rev-vdW-DF2_zero_point_change_to_the_top_eV": -0.2, "rev-vdW-DF2_prefactor_over_the_top_at_300_°C_per_s": "9.8e+13", "log10_rate_constant_per_s": {"rev-vdW-DF2": [-14.3, -9.3, -5.7], "r²SCAN+rVV10": [-15.3, -10.1, -6.4], "optB88-vdW": [-14.0, -9.0, -5.5], "RPBE": [-10.7, -6.3, -3.2], "range": [4.6, 3.8, 3.2], "range_without_RPBE": [1.3, 1.1, 0.9]}}, "backward": {"rev-vdW-DF2_zero_point_change_to_the_top_eV": 0.02, "rev-vdW-DF2_prefactor_over_the_top_at_300_°C_per_s": "1.8e+13", "log10_rate_constant_per_s": {"rev-vdW-DF2": [8.0, 8.9, 9.6], "r²SCAN+rVV10": [8.2, 9.2, 9.8], "optB88-vdW": [7.7, 8.7, 9.4], "RPBE": [9.3, 10.0, 10.5], "range": [1.6, 1.3, 1.1], "range_without_RPBE": [0.5, 0.5, 0.4]}}}, "in_rev-vdW-DF2": {"apart": {"Hf(NH2)I3*": "Hf to 4 Hf and 1 N; I to 1 Hf (×3); N to 1 Hf", "Hf(HI)(NH)I2*": "Hf to 4 Hf and 1 N; I to 1 Hf (×3); N to 1 Hf"}, "along_the_path": {"before": {"eV_against_the_top_on_the_structures_mesh": -2.85, "parting_N5–H6_Å": 1.03, "forming_I2–H6_Å": 3.17, "bonded": "Hf to 4 Hf and 1 N; I to 1 Hf (×3); N to 1 Hf"}, "top": {"eV_against_the_top_on_the_structures_mesh": 0.0, "parting_N5–H6_Å": 2.46, "forming_I2–H6_Å": 1.65, "bonded": "Hf to 4 Hf and 1 N; I to 1 Hf (×2); N to 1 Hf"}, "after": {"eV_against_the_top_on_the_structures_mesh": -0.08, "parting_N5–H6_Å": 3.45, "forming_I2–H6_Å": 1.65, "bonded": "Hf to 4 Hf and 1 N; I to 1 Hf (×2); N to 1 Hf"}}, "at_the_top": {"bonds_to_the_slab_Å": {"Hf1–N(s)": [2.13], "Hf1–Hf(s)": [3.07, 3.15, 3.29, 3.32], "I3–Hf(s)": [3.01], "I4–Hf(s)": [2.99], "N5–Hf(s)": [2.13]}, "own_bonds_Å": {"Hf1–I2": 3.16, "Hf1–I3": 2.98, "Hf1–I4": 2.94, "Hf1–N5": 1.99, "I2–H6": 1.65, "N5–H7": 1.02}, "bader_charge_e": -0.74, "bader_charges_e": {"Hf1": 1.63, "I2": 0.0, "I3": -0.66, "I4": -0.62, "N5": -1.44, "H6": -0.0, "H7": 0.34}, "work_function_eV": {"clean": 2.87, "with_it": 3.28}, "d_band_centre_of_the_bonded_atoms_when_clean_eV": 1.44, "moment_of_the_cell_μB": 0.61, "largest_move_of_a_slab_atom_Å": 0.23, "wavenumbers_cm-1": "350i 13 28 33 46 54 63 70 84 88 117 121 160 163 220 446 461 601 632 2004 3411", "structure_Å": "Hf1 0.00 0.00 2.19; I2 1.41 -1.25 4.73; I3 1.42 2.51 2.93; I4 -2.48 1.42 2.92; N5 -0.91 -1.77 2.19; H6 0.84 -2.46 3.78; H7 -1.41 -2.34 2.88; Hf(s) 2.03 -0.89 -0.05; Hf(s) -1.10 -1.94 0.08; Hf(s) 0.98 2.21 -0.03; Hf(s) -2.14 1.20 -0.04; N(s) -0.08 0.13 0.07"}}, "run_times": ["a search for a fragment's poses with the learned potential PET-MAD (87 atoms): 671 s on 16 vCPUs (Intel Xeon).", "a search for a step's saddles with the learned potential PET-MAD (87 atoms): 565 s on 16 vCPUs (Intel Xeon).", "rev-vdW-DF2 search for a saddle and its ends in our DFT code, with the learned potential PET-MAD choosing the steps, 2 runs (87 atoms): 2,119 to 2,128 s each on 16 vCPUs (AMD EPYC).", "rev-vdW-DF2 relaxation of a slab in our DFT code (80 atoms): 41 s on 16 vCPUs (AMD EPYC).", "rev-vdW-DF2 single point on a slab in our DFT code, with a search for lower electronic states, 3 runs (80 to 87 atoms): 50 to 1,984 s each on 16 vCPUs (AMD EPYC, Intel Xeon).", "r²SCAN+rVV10 single point on a slab in our DFT code, with a search for lower electronic states, 2 runs (80 to 87 atoms): 185 to 1,628 s each on 16 vCPUs (AMD EPYC).", "optB88-vdW single point on a slab in our DFT code, with a search for lower electronic states, 2 runs (80 to 87 atoms): 68 to 1,654 s each on 16 vCPUs (AMD EPYC, Intel Xeon).", "RPBE single point on a slab in our DFT code, with a search for lower electronic states, 2 runs (80 to 87 atoms): 60 to 482 s each on 16 vCPUs (AMD EPYC).", "searches for saddles and their ends with a learned potential, and not DFT (87 atoms): 37 s on one shared H100.", "rev-vdW-DF2 force constants of an adsorbate by finite differences in our DFT code, 2 runs (87 atoms): 907 to 935 s each on 16 vCPUs (AMD EPYC)."]}